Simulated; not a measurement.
{"formula": "AlAs", "space_group": "F-43m", "property": "the electronic and static permittivities, Born charges and optical vibrations at Γ", "method": {"name": "the dielectric response, starting from the crystal as relaxed in PBE+D3", "program": "our DFT code", "run_in": "PBE+D3", "as_run": ["Our DFT code calculated the response to a field and the vibrations at Γ by perturbation theory in PBE+D3, for the relaxed crystal. The k-mesh may be coarse for the vibrations. It wasn't refined further, since a small error in their forces would change the static permittivity by under 4%."], "by_quantity": ["birefringence: PBE+D3, of the electrons alone, at long wavelengths; in size", "refractive index: PBE+D3, of the electrons alone, at long wavelengths"], "in_general": "Perturbation theory gives the electronic permittivity and, except in most magnets, the Born charges. Where it can't take the ground state's functional, another stands in. Harmonic vibrations give the ions' part. Against measurements, r²SCAN's electronic permittivity was typically 5% off (HSE06's 2%), at worst 31% high or 66% low, and the top frequency 3%. Across 120 crystals, r²SCAN's static permittivity was typically 4% off below 20, and 21% above. Our DFT code gives the electrons' response and force constants. A repeat uses VASP. Our own scripts take slopes where runs give only forces or Berry phases, impose symmetry and sum rules, find the modes, and apply Gonze and Lee's formulas."}, "caution": "Some of these results are doubtful; see the notes after them.", "structure": {"cell": {"a": 5.665}, "sites": [["Al", "4a", 0, 0, 0], ["As", "4c", 0.25, 0.25, 0.25]], "relaxed_in": "PBE+D3", "starting_structure": "a measured one from the Crystallography Open Database"}, "values": {"electronic_permittivity": 9.3, "static_permittivity": 11.2, "refractive_index": 3.049, "birefringence": 0, "lowest_optical_vibration_at_Γ_in_cm⁻¹": 359, "highest_vibration_at_Γ_without_the_longitudinal_shift_in_cm⁻¹": 359, "highest_vibration_at_Γ_with_the_longitudinal_shift_in_cm⁻¹": 394}, "notes_on_the_results": {"notes": ["Our DFT code calculated the response to a field and the vibrations at Γ by perturbation theory in PBE+D3, for the relaxed crystal. The k-mesh may be coarse for the vibrations. It wasn't refined further, since a small error in their forces would change the static permittivity by under 4%.", "Electronic permittivity ε∞, with the ions held: 9.30. Well below the gap and above the vibrations, the mean gives a refractive index of 3.049.", "Born charges in e, as means over directions: Al +2.14, As −2.14.", "Static permittivity, with the ions free and the cell held: 11.2. The ions' part comes from the vibration at 359 cm⁻¹, whose kinetic energy is 74% Al and 26% As.", "Optical vibrations at Γ, without the longitudinal shift, in cm⁻¹: 359* (×3). Those marked * are infrared-active. With the field that a long polar wave brings, the highest frequency in any direction is 394 cm⁻¹."]}, "run_times": {"this_calculation": ["Our DFT code, PBE+D3 DFPT Γ-point phonons, permittivity and Born charges with their ground state (2 atoms, 7×7×7 k-mesh, 8×8×8 k-mesh for the field's response in a reduced basis): 14 s on 4 vCPUs (Intel Xeon)."]}}